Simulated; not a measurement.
{"formula": "LaPt5Al2", "space_group": "Immm", "property": "relaxed structure and formation energy", "method": {"name": "r²SCAN", "program": "our DFT code", "known_error": "On alloys and other crystals with few anions or none in our tests, it missed measured formation enthalpies by 0.05 eV per atom and volumes by 1.5% on average. Its competing phases and elements may have used any of our builds. Put on one zero, their energies agreed within 0.13 meV per atom in nine of ten, but about one magnetic run in fifty ended in another state."}, "notes": ["A learned potential took the relaxation's first steps, and DFT finished it. No distortion of lower symmetry was looked for, except any that an order of spins or orbitals brings, so the crystal may be unstable against one.", "The values with spin–orbit coupling rest on a further run, with no atom moved. All the others leave it out. In our tests on six compounds, our DFT code and VASP differed by 0.01 eV per atom on average in the coupling's effect on the formation energy.", "The hull is built from a list of measured and predicted phases of these elements, in the same method. Most of those were relaxed by a learned potential and then loosely by DFT, which in a few left the potential's cell as it was.", "In our tests the cohesive energies of 22 transition metals missed by 0.4 eV per atom on average, and a compound carries its elements' errors in proportion.", "The states at the Fermi level are averaged over about 0.1 eV.", "A label such as Pt1 counts that element's sites, in the structure's order.", "The formation energy is relative to double hcp La, fcc Pt and fcc Al.", "Our list of phases has no other structure of this formula, so none was compared."], "values": {"formation_energy_eV_per_atom": -1.016, "energy_above_hull_meV_per_atom": 89, "cohesive_energy_eV_per_atom": 5.96, "band_gap_eV": 0.0, "states_at_fermi_level_per_eV_per_atom": 0.45, "unenhanced_sommerfeld_coefficient_mJ_per_K2_per_mol_of_atoms": 1.06, "density_g_per_cm3": 13.81, "volume_Å3_per_atom": 17.56, "magnetic_order": "none", "formation_energy_with_spin_orbit_eV_per_atom": -0.982, "band_gap_with_spin_orbit_eV": 0.0, "states_at_fermi_level_with_spin_orbit_per_eV_per_atom": 0.44, "dimensions_of_bonding": 3, "is_polar": false, "nearest_neighbours_Å": {"Pt–Al": 2.41, "La–Pt": 3.26}, "neighbours": {"La": "14 Pt (8 at 3.26, 2 at 3.53 and 4 at 3.83 Å), 4 Al at 3.28 Å and 2 La at 3.96 Å", "Pt1": "2 Al at 2.41 Å (180° apart), 8 Pt at 2.83 Å and 2 La at 3.53 Å", "Pt2": "3 Al (1 at 2.42 and 2 at 2.60 Å), 6 Pt at 2.80 to 2.98 Å and 2 La at 3.26 Å", "Al": "7 Pt (1 at 2.41, 2 at 2.42 and 4 at 2.60 Å) and 2 La at 3.28 Å"}, "shortest_distances_of_other_pairs_Å": {"Al–Al": 3.96}, "lowest_mixture_of_other_formulas": [{"formula": "LaPt6Al3", "space_group": "R-3c", "share_of_atoms": 0.625, "formation_energy_eV_per_atom": -1.11, "structure_is_by_analogy": true}, {"formula": "LaPt4Al", "space_group": "Cmmm", "share_of_atoms": 0.375, "formation_energy_eV_per_atom": -1.096, "structure_is_by_analogy": true}], "energy_above_that_mixture_meV_per_atom": 89}, "structure": {"cell": {"a": 3.96, "b": 7.065, "c": 10.045}, "sites": [["La", "2a", 0, 0, 0], ["Pt", "2d", 0.5, 0, 0.5], ["Pt", "8l", 0, 0.198, 0.3545], ["Al", "4j", 0.5, 0, 0.2601]], "relaxed_in": "r²SCAN", "before_relaxation": {"source": "a calculated one from the Alexandria database", "space_group": "Immm", "cell": {"a": 3.968, "b": 7.139, "c": 10.088}, "sites": [["La", "2a", 0, 0, 0], ["Pt", "2d", 0.5, 0, 0.5], ["Pt", "8l", 0, 0.1986, 0.3552], ["Al", "4j", 0.5, 0, 0.2587]]}}, "notes_on_the_results": {"notes": ["No lower state came from starting with parallel spins."]}, "run_times": {"relaxation_and_ground_state": ["The learned potential PET-MAD, first guess at the structure, which DFT may not use (8 atoms): 18 s on 4 vCPUs (AMD EPYC).", "Our DFT code, r²SCAN single point, 5 runs (8 atoms): from 15 s (72 k-points, spin-polarised) to 29 s (640 k-points) on 4 vCPUs (Intel Xeon), summing to 1.8 min.", "Our DFT code, r²SCAN relaxation (8 atoms, 288 k-points, 5 steps): 9 s on 16 vCPUs (Intel Xeon).", "Our DFT code, r²SCAN single point with band energies (8 atoms, 320 k-points, bands at 286 k-points): 12 s on 16 vCPUs (Intel Xeon).", "Our DFT code, r²SCAN single point with density of states (8 atoms, 135 k-points, 1,080-point k-mesh for the density of states): 30 s on 4 vCPUs (Intel Xeon).", "Our DFT code, r²SCAN+SOC single point with density of states (8 atoms, 135 k-points, 1,080-point k-mesh for the density of states): 38 s on 16 vCPUs (Intel Xeon).", "Together these used 26 vCPU-minutes."]}}